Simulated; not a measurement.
{"formula": "NiSb2", "space_group": "Pnnm", "property": "phonon spectrum", "method": {"name": "harmonic phonons by finite displacements in r²SCAN", "program": "The DFT code for the forces and phonopy 4.13 for the interpolation, with our own scripts for the force constants and sums", "known_error": "In our tests on crystals that r²SCAN makes metals without moments, the entropy at 298 K was typically 2% from the measured one and at worst 13% too low (13 crystals), the highest optical frequency at Γ, without any longitudinal shift, typically 4% and at worst 14% (14), and the zone's boundary wasn't tested."}, "notes": ["The force constants are from frozen waves at 9 distinct wavevectors, on a superlattice that is at least 12 Å across.", "The electrons are smeared by 0.15 eV, which weakens any anomaly that comes from the Fermi surface.", "The sums over the modes are given whether or not the crystal survives to each temperature, and leave out anharmonicity, thermal expansion and the electrons' part.", "The k-points can move a metal's low modes far: in our tests a denser mesh raised one by half in one metal, and made a large imaginary one real in another.", "An instability that the Fermi surface causes between the calculated wavevectors could be missed, as could a weak one to a uniform strain.", "The Debye temperature is that of a Debye spectrum with the same mean frequency, and can lie far from the usual one, which rests on the sound waves.", "The dispersion's lines are in the reciprocal axes of the conventional cell, and run from Γ up to the wave that doubles the primitive cell. A point with * is interpolated, which is least sure for the lowest branches, and can make a real mode imaginary.", "Wavevectors q are in the reciprocal axes of the conventional cell.", "The values leave out spin–orbit coupling."], "structure": {"cell": {"a": 5.164, "b": 6.31, "c": 3.891}, "sites": [["Ni", "2a", 0, 0, 0], ["Sb", "4g", 0.2209, 0.3598, 0]], "relaxed_in": "r²SCAN", "starting_structure": "a measured one from the Crystallography Open Database"}, "values": {"has_imaginary_modes": false, "highest_frequency_cm-1": 239, "optical_frequencies_at_gamma_cm-1": [88, 91, 95, 112, 122, 140, 153, 161, 165, 204, 206, 215, 226, 232, 239], "frequencies_at_zone_boundary_cm-1": {"q = (1/2, 0, 1/2)": [54, 54, 88, 88, 123, 123, 130, 130, 154, 154, 161, 161, 202, 202, 215, 215, 239, 239], "q = (0, 1/2, 0)": [55, 55, 66, 66, 105, 105, 115, 115, 123, 123, 160, 160, 211, 211, 221, 221, 233, 233], "q = (1/2, 1/2, 0)": [71, 71, 84, 84, 85, 85, 112, 112, 156, 156, 158, 158, 213, 213, 220, 220, 237, 237], "q = (1/2, 0, 0)": [72, 72, 74, 74, 105, 105, 113, 113, 127, 127, 167, 167, 215, 215, 218, 218, 235, 235], "q = (1/2, 1/2, 1/2)": [76, 76, 102, 102, 111, 111, 113, 113, 160, 160, 162, 162, 204, 204, 226, 226, 230, 230], "q = (0, 0, 1/2)": [79, 79, 103, 103, 117, 117, 133, 133, 142, 142, 157, 157, 201, 201, 226, 226, 233, 233], "q = (0, 1/2, 1/2)": [84, 84, 108, 108, 120, 120, 122, 122, 153, 153, 157, 157, 203, 203, 225, 225, 235, 235]}, "dispersion_cm-1": {"(ζ, 0, 0)": {"ζ = 0": [0, 0, 0, 88, 91, 95, 112, 122, 140, 153, 161, 165, 204, 206, 215, 226, 232, 239], "ζ = 1/8*": [21, 23, 33, 87, 91, 97, 112, 118, 138, 155, 161, 165, 206, 207, 215, 225, 232, 239], "ζ = 1/4*": [42, 43, 64, 86, 88, 102, 109, 112, 131, 156, 160, 167, 209, 210, 216, 223, 234, 237], "ζ = 3/8*": [60, 60, 82, 82, 92, 107, 109, 114, 119, 145, 164, 168, 213, 213, 217, 220, 234, 235], "ζ = 1/2": [72, 72, 74, 74, 105, 105, 113, 113, 127, 127, 167, 167, 215, 215, 218, 218, 235, 235]}, "(0, ζ, 0)": {"ζ = 0": [0, 0, 0, 88, 91, 95, 112, 122, 140, 153, 161, 165, 204, 206, 215, 226, 232, 239], "ζ = 1/8*": [14, 18, 31, 86, 87, 98, 112, 121, 138, 153, 161, 162, 205, 207, 216, 226, 232, 239], "ζ = 1/4*": [28, 36, 60, 78, 85, 101, 110, 121, 133, 151, 155, 162, 207, 210, 217, 225, 232, 237], "ζ = 3/8*": [42, 53, 67, 73, 93, 104, 108, 120, 128, 135, 157, 161, 209, 212, 219, 224, 232, 236], "ζ = 1/2": [55, 55, 66, 66, 105, 105, 115, 115, 123, 123, 160, 160, 211, 211, 221, 221, 233, 233]}, "(0, 0, ζ)": {"ζ = 0": [0, 0, 0, 88, 91, 95, 112, 122, 140, 153, 161, 165, 204, 206, 215, 226, 232, 239], "ζ = 1/8*": [25, 30, 44, 90, 99, 100, 115, 119, 138, 152, 162, 166, 204, 204, 217, 226, 232, 239], "ζ = 1/4*": [48, 58, 84, 94, 107, 115, 116, 121, 135, 152, 161, 166, 201, 204, 220, 226, 232, 237], "ζ = 3/8*": [66, 79, 100, 101, 116, 116, 121, 129, 134, 154, 158, 160, 200, 203, 223, 226, 232, 235], "ζ = 1/2": [79, 79, 103, 103, 117, 117, 133, 133, 142, 142, 157, 157, 201, 201, 226, 226, 233, 233]}}, "density_of_states": {"bin_width_cm-1": 20, "percent_of_modes": [0, 1, 3, 9, 10, 17, 8, 10, 9, 0, 15, 18]}, "mean_frequency_cm-1": 150, "mean_frequency_by_element_cm-1": {"Ni": 200, "Sb": 125}, "debye_temperature_of_the_mean_frequency_K": 288, "widest_gap_cm-1": 33, "branch_groups": [{"branches": 12, "range_cm-1": [0, 167], "kinetic_energy_percent": {"Sb": 92}}, {"branches": 6, "range_cm-1": [200, 239], "kinetic_energy_percent": {"Ni": 83, "Sb": 17}}], "zero_point_energy_meV_per_atom": 27.9, "vibrational_free_energy_meV_per_atom": {"50 K": 27, "100 K": 23, "200 K": 2, "298 K": -30, "600 K": -171, "1000 K": -419}, "vibrational_entropy_J_per_K_mol_atoms": {"50 K": 3.9, "100 K": 12.6, "200 K": 26.6, "298 K": 35.8, "600 K": 52.8, "1000 K": 65.5}, "isochoric_heat_capacity_J_per_K_mol_atoms": {"50 K": 8.2, "100 K": 17.0, "200 K": 22.4, "298 K": 23.7, "600 K": 24.6, "1000 K": 24.8}, "isochoric_specific_heat_at_298_K_J_per_g_K": 0.236, "mean_on_site_force_constant_N_per_m": {"Ni": 147, "Sb": 126}, "rms_displacement_along_one_axis_at_298_K_Å": {"Ni": 0.076, "Sb": 0.081}, "rms_displacement_along_one_axis_at_0_K_Å": {"Ni": 0.041, "Sb": 0.036}, "rms_displacement_by_axis_at_298_K_Å": {"Ni": {"a": 0.079, "b": 0.072, "c": 0.078}, "Sb": {"a": 0.082, "b": 0.078, "c": 0.082}}}, "ground_state": {"method": "r²SCAN", "program": "dft", "energy_above_hull_meV_per_atom": 0, "magnetic_order": "none"}, "notes_on_the_results": {"notes": ["The zone's boundary is listed only where a wave doubles the cell. The softest mode there has 91% of its kinetic energy on Sb. Sb moves furthest."]}, "run_times": {"this_property": ["r²SCAN single point (6 atoms, 720 k-points): 22 s on 4 vCPUs (AMD EPYC).", "r²SCAN single point, 39 runs: from 17 s (6 atoms, 720 k-points) to 98 s (24 atoms, 180 k-points) on 16 vCPUs (AMD EPYC), summing to 30 min.", "phonopy, phonon spectrum and thermal properties from given force constants (6 atoms): 2 s on 4 vCPUs (AMD EPYC).", "phonopy, phonon density of states from given force constants (6 atoms): 2 s on 4 vCPUs (AMD EPYC).", "phonopy, phonon dispersion from given force constants (6 atoms): 2 s on 4 vCPUs (AMD EPYC).", "Together these used 8.2 vCPU-hours."]}}